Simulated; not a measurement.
{"material": "amorphous Ta₈₄Ge₁₆ oxide", "family": "optical oxide films and glasses", "design": {"base": "Ta", "second": "Ge", "second_percent": 16, "third": null, "third_percent": 0, "fourth": null, "fourth_percent": 0}, "nominal_atomic_percent": {"Ge": 4.68, "O": 70.76, "Ta": 24.56}, "method": "One cell of this glass, which learned potentials quenched from the melt and DFT then relaxed. One cell's values scatter about the glass's. Springs kept the hot anions from pairing. So fast a quench leaves more disorder than a real glass has, and the composition may really crystallise or unmix. VASP then calculated the cells in r²SCAN+rVV10 at one k-point, without spin. A cell counts as relaxed if no force is over 0.15 eV/Å. A learned potential proposes how the ions follow a strain or a field, and directions in which it slides are pinned. That can leave one cell's modulus a fifth too high. The moduli are Voigt's averages, an upper bound. Neighbours are counted within 1.32 times the cation's usual distance to its three nearest anions, and their means are over the cations. The mean bond length averages each kind of bond's median. The formation energy is from the elements' crystals and molecules, whose runs had their own cutoff and k-meshes, with no correction. The electrons' responses are plain r²SCAN's. The spectrum is of independent electrons on a finer mesh, with the empty bands raised by HSE06's shift. Tauc's line is fitted where α is 30,000 to 200,000 per cm, and no gap is given where it ends well below the cells' lowest transitions. The index is at 633 nm, from ε∞ in a finite field, with that spectrum's dispersion.", "check_against_measurements": {"summary": "Against measurements on dense films and bulk glasses of oxides and oxynitrides, this method's mean error, and its root-mean-square error in a change, were: density 1% low and 5% (45 cases); Young's modulus 18% low and 21% (29 cases); index 1% high and 3% (34 cases); dielectric constant κ 3% low and 37% (76 cases); Tauc gap 13% low and 23% (31 cases, and 1 with no value). Over amorphous materials of all sorts, they were 1% high and 2% for 50 bond lengths, and 1% high and 13% for 53 coordination numbers. No formation energy or thermal conductivity was compared.", "properties": {"density": {"bar": "met", "least_change_taken_as_resolved": "12%"}, "Young's modulus": {"bar": "missed, with an error in a change of 21% (23% among films), against a bar of 11% and 64% for predicting no change", "least_change_taken_as_resolved": "26%"}, "refractive index": {"bar": "missed, with an error in a change of 4.1% among films, against a bar of 3.5% and 19% for predicting no change", "least_change_taken_as_resolved": "7%"}, "dielectric constant κ": {"bar": "missed, with an error in a change of 37% (45% among films), against a bar of 15% and 90% for predicting no change", "least_change_taken_as_resolved": "57%"}, "Tauc gap": {"bar": "missed, with an error in a change of 23%, against a bar of 9% and 39% for predicting no change", "least_change_taken_as_resolved": "26%"}, "mean bond length": {"bar": "missed, with an error in a change of 2.7% among films, against a bar of 2% and 22% for predicting no change", "least_change_taken_as_resolved": "4%"}, "mean coordination number": {"bar": "missed, with an error in a change of 13% (15% among films), against a bar of 10% and 69% for predicting no change", "least_change_taken_as_resolved": "17%"}}}, "atoms_in_the_cell": {"Ge": 4, "O": 68, "Ta": 24}, "density_g_per_cm3": 7.101, "youngs_modulus_gpa": 70.208, "mean_coordination": 5.25, "mean_bond_length_angstrom": 1.922, "formation_energy_ev_per_atom": -2.85, "bulk_modulus_gpa": 47.487, "shear_modulus_gpa": 28.003, "failures": [], "structure_from_the_learned_potential": {"cubic_cell_side_angstrom": 11.062, "positions_angstrom": {"Ge": [[3.135, 10.258, 6.493], [5.223, 9.886, 8.404], [9.872, 5.038, 7.226], [4.851, 2.074, 8.375]], "O": [[4.206, 6.644, 5.418], [1.571, 10.313, 9.942], [1.07, 6.325, 1.029], [5.451, 2.769, 1.596], [9.589, 0.016, 3.517], [4.144, 0.901, 3.428], [11.038, 2.3, 4.12], [10.738, 10.117, 0.534], [6.36, 4.62, 5.793], [3.95, 9.079, 7.523], [7.211, 4.951, 0.941], [6.106, 8.108, 1.288], [4.872, 4.791, 0.049], [0.248, 4.141, 6.784], [3.212, 5.445, 2.1], [7.732, 1.268, 2.396], [2.624, 3.494, 0.027], [9.875, 6.344, 6.094], [3.349, 2.894, 8.677], [1.205, 3.627, 2.142], [4.251, 3.614, 3.825], [5.624, 10.815, 1.453], [4.711, 0.412, 8.865], [0.814, 1.779, 9.753], [10.408, 1.855, 1.391], [2.971, 9.123, 1.364], [10.179, 8.279, 2.29], [10.997, 7.897, 10.187], [2.006, 1.038, 1.039], [2.121, 0.155, 7.499], [9.669, 0.687, 9.128], [2.022, 5.685, 9.569], [8.244, 9.631, 1.483], [5.649, 8.945, 9.879], [7.339, 6.151, 9.516], [1.939, 7.18, 3.762], [5.178, 4.946, 8.67], [0.001, 1.355, 6.922], [10.981, 4.162, 10.895], [4.393, 0.28, 5.983], [8.936, 7.934, 7.77], [1.164, 10.019, 2.764], [10.001, 8.867, 5.056], [3.193, 5.152, 7.074], [7.237, 9.138, 3.921], [4.506, 8.64, 3.524], [5.235, 2.607, 6.734], [2.51, 2.328, 5.681], [5.672, 5.917, 3.132], [8.189, 8.681, 10.292], [9.505, 6.421, 0.514], [6.201, 1.976, 4.49], [8.471, 4.014, 7.178], [6.07, 2.668, 9.496], [7.521, 1.567, 7.498], [1.246, 7.364, 6.583], [2.401, 9.568, 5.099], [8.648, 2.405, 4.938], [7.228, 0.267, 10.381], [8.763, 3.726, 2.66], [1.665, 4.818, 4.625], [10.272, 5.698, 8.77], [8.289, 3.312, 10.064], [6.821, 9.615, 7.763], [10.478, 5.624, 3.0], [10.956, 9.619, 7.727], [7.988, 6.865, 3.074], [6.148, 7.065, 7.361]], "Ta": [[5.888, 1.291, 2.563], [10.523, 8.126, 6.651], [5.156, 5.606, 6.8], [2.566, 8.894, 3.303], [0.254, 5.966, 10.371], [0.88, 2.6, 0.416], [8.812, 5.545, 2.087], [2.385, 6.157, 5.687], [7.335, 2.872, 6.077], [8.079, 1.572, 9.311], [6.109, 7.792, 3.076], [1.271, 5.366, 2.666], [7.365, 7.937, 8.63], [6.707, 9.77, 0.33], [1.593, 10.338, 0.821], [9.454, 1.976, 3.007], [9.083, 9.342, 3.418], [4.244, 1.939, 4.984], [6.727, 4.546, 10.24], [3.43, 4.459, 9.759], [4.764, 4.552, 2.261], [9.779, 8.528, 0.417], [0.575, 0.21, 8.606], [0.669, 2.604, 5.802]]}}, "structure_relaxed_by_dft": {"cubic_cell_side_angstrom": 11.019, "positions_angstrom": {"Ge": [[3.136, 10.275, 6.441], [5.206, 9.853, 8.318], [9.79, 4.985, 7.227], [4.826, 2.069, 8.307]], "O": [[4.207, 6.514, 5.406], [1.556, 10.279, 9.858], [1.083, 6.297, 1.046], [5.431, 2.742, 1.548], [9.529, 0.006, 3.515], [4.093, 0.913, 3.413], [0.021, 2.28, 4.036], [10.67, 10.115, 0.507], [6.506, 4.597, 5.698], [3.924, 9.044, 7.448], [7.006, 4.973, 1.074], [6.045, 8.079, 1.313], [4.802, 4.788, 0.014], [0.247, 4.158, 6.752], [3.273, 5.412, 2.135], [7.696, 1.276, 2.344], [2.607, 3.521, 10.994], [9.748, 6.294, 6.088], [3.305, 2.854, 8.616], [1.229, 3.612, 2.123], [4.373, 3.608, 3.791], [5.567, 10.77, 1.423], [4.712, 0.413, 8.832], [0.81, 1.795, 9.683], [10.391, 1.82, 1.357], [2.907, 9.014, 1.338], [10.174, 8.249, 2.286], [10.963, 7.866, 10.174], [2.048, 1.028, 0.977], [2.117, 0.194, 7.46], [9.606, 0.757, 9.033], [1.981, 5.707, 9.498], [8.201, 9.588, 1.494], [5.628, 8.899, 9.805], [7.31, 6.127, 9.535], [1.918, 7.123, 3.809], [5.207, 4.895, 8.646], [0.005, 1.366, 6.84], [10.916, 4.138, 10.866], [4.433, 0.342, 6.007], [8.913, 7.895, 7.793], [1.156, 10.028, 2.735], [9.948, 8.801, 5.046], [3.203, 5.11, 7.135], [7.167, 9.179, 3.947], [4.447, 8.653, 3.54], [5.179, 2.776, 6.694], [2.504, 2.291, 5.658], [5.689, 5.93, 3.21], [8.132, 8.636, 10.269], [9.441, 6.371, 0.537], [6.224, 1.879, 4.503], [8.454, 3.867, 7.289], [6.028, 2.656, 9.466], [7.364, 1.497, 7.458], [1.232, 7.291, 6.603], [2.361, 9.569, 5.076], [8.688, 2.415, 4.904], [7.215, 0.255, 10.329], [8.742, 3.718, 2.616], [1.687, 4.718, 4.629], [10.202, 5.689, 8.751], [8.222, 3.309, 10.149], [6.799, 9.543, 7.675], [10.46, 5.614, 3.019], [10.892, 9.595, 7.68], [7.993, 6.958, 3.101], [6.166, 6.951, 7.3]], "Ta": [[5.849, 1.27, 2.545], [10.473, 8.064, 6.645], [5.206, 5.474, 6.739], [2.516, 8.855, 3.29], [0.248, 5.933, 10.336], [0.914, 2.59, 0.399], [8.792, 5.558, 2.14], [2.372, 6.074, 5.717], [7.327, 2.811, 6.026], [7.996, 1.605, 9.269], [6.065, 7.802, 3.123], [1.324, 5.349, 2.665], [7.313, 7.886, 8.602], [6.664, 9.706, 0.321], [1.584, 10.285, 0.767], [9.426, 1.946, 2.962], [9.023, 9.281, 3.423], [4.232, 1.996, 4.937], [6.677, 4.526, 10.246], [3.395, 4.466, 9.627], [4.884, 4.585, 2.178], [9.731, 8.508, 0.437], [0.542, 0.243, 8.524], [0.671, 2.631, 5.724]]}}, "run_times": ["melt and quench on the learned potential PET-MAD-S 1.6 (with VASP's single points, to correct its pressure), 6 runs (96 to 99 atoms): 6,689 to 11,452 s each on 4 vCPUs (AMD EPYC).", "r²SCAN+rVV10 relaxation in VASP, 6 runs (96 to 99 atoms): 842 to 6,859 s each on 16 vCPUs (AMD EPYC, Intel Xeon).", "r²SCAN response to a field in VASP, 4 runs (96 to 99 atoms): 2,569 to 4,632 s each on 16 vCPUs (AMD EPYC).", "r²SCAN+rVV10 force constants in VASP, 4 runs (96 to 99 atoms): 1,032 to 2,381 s each on 16 vCPUs (AMD EPYC, Intel Xeon).", "r²SCAN+rVV10 elastic constants in VASP, 6 runs (96 to 99 atoms): 1,459 to 3,441 s each on 16 vCPUs (AMD EPYC).", "HSE06 levels in VASP, 4 runs (96 to 99 atoms): 223 to 355 s each on 16 vCPUs (AMD EPYC, Intel Xeon).", "r²SCAN optical spectrum in VASP, 4 runs (96 to 99 atoms): 600 to 1,031 s each on 16 vCPUs (Intel Xeon).", "r²SCAN response to a field in VASP (again, by damped steps, as the Born charges had missed their sum rule), 2 runs (96 to 99 atoms): 2,275 to 2,543 s each on 16 vCPUs (Intel Xeon)."]}